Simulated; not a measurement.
{"formula": "Cr7C3", "space_group": "Pnma", "property": "Bader charges", "method": {"name": "r²SCAN, with Bader's analysis of the density", "program": "our DFT code", "known_error": "In our tests on over 100 crystals, our DFT code's and VASP's mean charges of an element differed by 0.01 e in the median, and by about 0.3 e at most, in perchlorates, where our DFT code's match a calculation with all the electrons."}, "notes": ["Sites are numbered by element in the order of the structure's list, and are given only where an element's atoms differ by 0.05 e or more.", "A Bader charge is not an oxidation state: in a salt it's usually smaller, and in an alloy it also counts how the atoms share the space.", "Our own script averages the atoms' charges, and gives any maximum of the density on a bond between two like atoms of a non-metal or metalloid to those atoms.", "Electrons between the atoms, as in an electride, count as an atom's unless the density has a maximum there.", "The remaining notes are on the crystal's structure and ground state.", "r²SCAN puts the magnetic metals Cr, Fe and Co too low in energy beside many of their compounds, so one that has been made can seem unstable, most of all where that element is among its competing phases.", "r²SCAN can give a metal moments that are too large, or that the real one lacks, and can choose the wrong order."], "caution": "The crystal's structure or ground state is in some doubt; see the notes after the results.", "values": {"mean_charges_e": {"Cr": 0.7, "C": -1.62}, "charges_of_unlike_sites_e": {"Cr1": 0.75, "Cr2": 0.61, "Cr3": 0.74, "Cr4": 0.77, "Cr5": 0.62}, "mean_basin_volumes_Å3": {"Cr": 9.4, "C": 9.4}}, "structure": {"cell": {"a": 4.514, "b": 6.964, "c": 11.966}, "sites": [["Cr", "4c", 0.0522, 0.25, 0.1233], ["Cr", "4c", 0.2567, 0.25, 0.7029], ["Cr", "4c", 0.2678, 0.25, 0.9159], ["Cr", "8d", 0.0534, 0.0649, 0.3107], ["Cr", "8d", 0.251, 0.0646, 0.5189], ["C", "4c", 0.465, 0.25, 0.0629], ["C", "8d", 0.0374, 0.0328, 0.8476]], "relaxed_in": "r²SCAN", "starting_structure": "a measured one from the Crystallography Open Database"}, "ground_state": {"method": "r²SCAN", "program": "our DFT code", "energy_above_hull_meV_per_atom": 76, "magnetic_order": "antiferromagnetic"}, "notes_on_the_results": {"notes": ["The remaining notes are on the crystal's structure and ground state.", "In its magnetic order, a distortion shifts atoms by up to 0.02 Å, which is averaged out in the structure that is given."]}, "run_times": {"this_property": ["Our DFT code, r²SCAN single point with Bader charges (80 atoms, 112 k-points, spin-polarised): 23 min on 16 vCPUs (AMD EPYC)."]}}